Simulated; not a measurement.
{"material": "amorphous Si₀.₈La₀.₂O₁.₁₆N₀.₅ on Si", "family": "amorphous insulators on silicon, germanium and other cubic channels", "design": {"channel": "Si", "host": "Si", "guest": "La", "share": 0.2, "nitrogen": 0.3}, "what": "one periodic stack of amorphous Si₀.₈La₀.₂O₁.₁₆N₀.₅ and Si(001), with two interfaces", "formula": "La10N28O67Si127", "method": "A stack is periodic, with two abrupt interfaces on Si(001), and has no native oxide, interlayer, hydrogen or fixed charge. The insulator has just enough extra anions to take the electrons of the faces' cut bonds. The insulator was melted and quenched between the faces by the learned potential PET-MAD, with every mass set to 25 u, under restraints that keep the channel whole, its back bonds free of anions, the anions apart and the film unpolarised. Then r²SCAN relaxed it for up to about eight steps at one k-point, with the channel's inner planes held, and lined up the two sides by the potentials at their atoms. The insulator's edges are medians over 6 cells of the glass alone, which PET-MAD quenched and r²SCAN relaxed. They are from PBE0 with 1/ε∞ of exact exchange, in one snapshot of PET-MAD's zero-point and 300 K vibrations. The channel's edges are HSE06's at r²SCAN's lattice, with the valence edge raised as spin–orbit coupling raises r²SCAN's. The code is our DFT code, but for the channel's lattice and spin–orbit shift and the glass's ε∞, which are VASP's.", "check_against_measurements": {"summary": "This method failed its check, against internal photoemission from one group on 12 channels and photoemission from seven groups on silicon. Between channels, a change in the insulator's conduction edge over the channel's valence edge was 0.68 eV off (root mean square), where 0.5 was allowed and predicting no change gives 0.70. A change of insulator was 0.69 eV off for electrons, against 0.64, and 0.87 for holes, against 0.92. Without silica, both were about twice as far off as predicting no change. Against internal photoemission, the conduction edges of insulators other than silica lay 0.5 eV too low on silicon, on average, and 0.5 eV too high on germanium. Barriers for holes were 0.7 eV too high on average, and Al₂O₃'s and HfO₂'s on silicon 0.9 to 2.3 eV too high. Nine of the alloy channels weren't compared, SiGe among them. The channel's gap, which the barrier for electrons subtracts, is unchecked, as are the density, the permittivity and the bonds.", "properties": {}}, "caveats": ["The potential feels no long-range field, and it sets where the ions near the interface end up, and so the interface's dipole. Melting eight pairs again in r²SCAN moved their mean barriers by up to 0.7 eV, and the standard errors leave that out.", "A stack has a gap if r²SCAN gives it over 0.3 eV at its one k-point. The others are averaged in, and the mean is unsound if they are the majority.", "By our own rule, a cell is partly crystallised if its cations' strongest Bragg peak is over half a perfect crystal's. Glassy ones have 0.15 to 0.4 of it, and some lie between.", "The hybrid's gaps of these glasses can miss those of real films by about 2 eV either way. Silica's is 9.9 eV against a measured 8.9 (Afanas'ev and Stesmans, 2000)."], "against_photoemission": "This very pair wasn't compared. In the check's Si₀.₅₇Hf₀.₄₃O₁.₂₆N₀.₄₉ on Si, the insulator's conduction edge over the channel's valence edge is 0.38 eV above one group's measured value, and the barrier for holes is 0.60 eV above one group's measured value. Nitrogen moves the valence edge, and this design may miss by another amount.", "this_stack": {"electron_barrier_ev": 1.954, "hole_barrier_ev": 3.007, "r2scan_gap_at_one_k_point_ev": 1.253}, "mean_of_all_stacks": {"electron_barrier_ev": 1.963, "hole_barrier_ev": 2.996, "percent_with_a_gap": 70.0}, "partly_crystallised": false, "strongest_bragg_peak_of_the_cations": 0.156, "mean_atom_of_the_channel_faces": {"bonds_to_insulator_anions": 2.0, "bonds_to_insulator_cations": 0.062, "bonds_along_the_face": 0.0, "share_with_under_four_bonds": 0.0}, "largest_force_left_ev_angstrom": 0.131, "quench_ps": 13.8, "structure_from_learned_potential": {"lattice_angstrom": [[10.88, 0.0, 0.0], [0.0, 10.88, 0.0], [0.0, 0.0, 32.149]], "sites_fractional": [["Si", 0.0337, 0.0215, 0.4211], ["Si", 0.2449, 0.2191, 0.4104], ["Si", 0.9883, 0.4695, 0.424], ["Si", 0.2733, 0.7677, 0.428], ["Si", 0.485, 0.97, 0.4194], ["Si", 0.778, 0.2621, 0.4262], ["Si", 0.5107, 0.4973, 0.425], ["Si", 0.7141, 0.7278, 0.4275], ["Si", 0.1231, 0.3682, 0.3781], ["Si", 0.3831, 0.1063, 0.3739], ["Si", 0.1271, 0.8646, 0.3834], ["Si", 0.3714, 0.6164, 0.384], ["Si", 0.6275, 0.3627, 0.3836], ["Si", 0.8784, 0.1207, 0.3821], ["Si", 0.6241, 0.8626, 0.3784], ["Si", 0.8746, 0.6236, 0.3877], ["Si", 0.9957, 0.2462, 0.3371], ["Si", 0.2441, 0.9897, 0.3368], ["Si", 0.9958, 0.745, 0.3414], ["Si", 0.2477, 0.4993, 0.3389], ["Si", 0.503, 0.2478, 0.338], ["Si", 0.7497, 0.9972, 0.3396], ["Si", 0.4935, 0.7419, 0.3382], ["Si", 0.7496, 0.4991, 0.3414], ["Si", 0.125, 0.125, 0.2961], ["Si", 0.375, 0.375, 0.2961], ["Si", 0.125, 0.625, 0.2961], ["Si", 0.375, 0.875, 0.2961], ["Si", 0.625, 0.125, 0.2961], ["Si", 0.875, 0.375, 0.2961], ["Si", 0.625, 0.625, 0.2961], ["Si", 0.875, 0.875, 0.2961], ["Si", 0.0, 0.0, 0.2538], ["Si", 0.25, 0.25, 0.2538], ["Si", 0.0, 0.5, 0.2538], ["Si", 0.25, 0.75, 0.2538], ["Si", 0.5, 0.0, 0.2538], ["Si", 0.75, 0.25, 0.2538], ["Si", 0.5, 0.5, 0.2538], ["Si", 0.75, 0.75, 0.2538], ["Si", 0.125, 0.375, 0.2115], ["Si", 0.375, 0.125, 0.2115], ["Si", 0.125, 0.875, 0.2115], ["Si", 0.375, 0.625, 0.2115], ["Si", 0.625, 0.375, 0.2115], ["Si", 0.875, 0.125, 0.2115], ["Si", 0.625, 0.875, 0.2115], ["Si", 0.875, 0.625, 0.2115], ["Si", 0.0, 0.25, 0.1692], ["Si", 0.25, 0.0, 0.1692], ["Si", 0.0, 0.75, 0.1692], ["Si", 0.25, 0.5, 0.1692], ["Si", 0.5, 0.25, 0.1692], ["Si", 0.75, 0.0, 0.1692], ["Si", 0.5, 0.75, 0.1692], ["Si", 0.75, 0.5, 0.1692], ["Si", 0.125, 0.125, 0.1269], ["Si", 0.375, 0.375, 0.1269], ["Si", 0.125, 0.625, 0.1269], ["Si", 0.375, 0.875, 0.1269], ["Si", 0.625, 0.125, 0.1269], ["Si", 0.875, 0.375, 0.1269], ["Si", 0.625, 0.625, 0.1269], ["Si", 0.875, 0.875, 0.1269], ["Si", 0.0032, 0.9983, 0.0817], ["Si", 0.2496, 0.257, 0.0854], ["Si", 0.9961, 0.504, 0.0829], ["Si", 0.2391, 0.764, 0.0844], ["Si", 0.4984, 0.0021, 0.0819], ["Si", 0.7597, 0.2451, 0.0876], ["Si", 0.493, 0.5054, 0.0862], ["Si", 0.7495, 0.7567, 0.0837], ["Si", 0.1347, 0.3879, 0.0419], ["Si", 0.376, 0.142, 0.042], ["Si", 0.1354, 0.8901, 0.034], ["Si", 0.365, 0.6391, 0.0459], ["Si", 0.6386, 0.3821, 0.0526], ["Si", 0.8828, 0.1327, 0.0414], ["Si", 0.633, 0.8833, 0.0384], ["Si", 0.8775, 0.6394, 0.04], ["Si", 0.0344, 0.2422, 0.0017], ["Si", 0.2539, 0.0467, 0.9903], ["Si", 0.0248, 0.7381, 0.9941], ["Si", 0.2361, 0.5372, 0.9986], ["Si", 0.5436, 0.2463, 0.009], ["Si", 0.7383, 0.0413, 0.9965], ["Si", 0.508, 0.7357, 0.0039], ["Si", 0.7248, 0.5223, 0.007], ["La", 0.5414, 0.1846, 0.9121], ["O", 0.4296, 0.2292, 0.5936], ["O", 0.6129, 0.6119, 0.4354], ["O", 0.2886, 0.9472, 0.5946], ["O", 0.8567, 0.8323, 0.7304], ["N", 0.7169, 0.4338, 0.7041], ["O", 0.224, 0.5183, 0.8797], ["O", 0.5992, 0.0639, 0.7179], ["La", 0.1635, 0.9305, 0.7634], ["O", 0.4057, 0.3809, 0.8125], ["O", 0.7996, 0.4372, 0.7884], ["Si", 0.672, 0.946, 0.8745], ["O", 0.1335, 0.8702, 0.539], ["Si", 0.5338, 0.6674, 0.8399], ["N", 0.9958, 0.3153, 0.9549], ["N", 0.9927, 0.142, 0.89], ["O", 0.1116, 0.676, 0.8327], ["La", 0.9628, 0.4884, 0.8261], ["Si", 0.6061, 0.5464, 0.6969], ["La", 0.5304, 0.6626, 0.5047], ["Si", 0.1045, 0.566, 0.5935], ["O", 0.7998, 0.8663, 0.8841], ["O", 0.8761, 0.5127, 0.5184], ["N", 0.1221, 0.6133, 0.5419], ["Si", 0.818, 0.3906, 0.7413], ["Si", 0.1502, 0.9845, 0.5745], ["N", 0.0316, 0.9976, 0.6063], ["O", 0.7691, 0.9598, 0.5907], ["O", 0.5586, 0.0273, 0.4574], ["O", 0.7268, 0.7472, 0.9471], ["O", 0.3035, 0.6354, 0.6775], ["Si", 0.0153, 0.0952, 0.5083], ["Si", 0.4987, 0.1651, 0.5559], ["La", 0.0372, 0.3362, 0.6507], ["Si", 0.0225, 0.5106, 0.5161], ["Si", 0.5964, 0.6962, 0.9278], ["O", 0.2048, 0.2968, 0.9076], ["O", 0.119, 0.0286, 0.8212], ["N", 0.082, 0.1329, 0.7293], ["Si", 0.5896, 0.6387, 0.6049], ["N", 0.3747, 0.682, 0.8364], ["O", 0.4796, 0.0078, 0.5513], ["N", 0.8906, 0.1011, 0.5391], ["Si", 0.4757, 0.1443, 0.7201], ["Si", 0.6906, 0.8503, 0.6128], ["N", 0.8306, 0.2284, 0.7388], ["La", 0.8072, 0.3152, 0.5357], ["Si", 0.5114, 0.3995, 0.8471], ["La", 0.3896, 0.3854, 0.6387], ["O", 0.4947, 0.2478, 0.6839], ["O", 0.0074, 0.2479, 0.8064], ["O", 0.1528, 0.1108, 0.427], ["N", 0.1507, 0.1131, 0.5389], ["La", 0.7035, 0.0091, 0.5056], ["O", 0.4249, 0.383, 0.8905], ["Si", 0.428, 0.995, 0.8399], ["Si", 0.8992, 0.0588, 0.5915], ["O", 0.8747, 0.3758, 0.4348], ["Si", 0.4367, 0.9106, 0.9282], ["N", 0.9553, 0.5282, 0.6077], ["N", 0.626, 0.1404, 0.9836], ["O", 0.5578, 0.563, 0.563], ["N", 0.5838, 0.9756, 0.8333], ["N", 0.4733, 0.7704, 0.9514], ["N", 0.9945, 0.3868, 0.7352], ["O", 0.226, 0.7283, 0.4753], ["Si", 0.1628, 0.6741, 0.6684], ["Si", 0.3754, 0.2378, 0.8003], ["O", 0.3321, 0.0905, 0.7171], ["N", 0.3593, 0.0141, 0.9545], ["O", 0.0948, 0.7811, 0.6969], ["O", 0.3874, 0.8637, 0.438], ["N", 0.1341, 0.1421, 0.9725], ["Si", 0.0033, 0.1111, 0.8344], ["N", 0.5599, 0.5507, 0.6459], ["Si", 0.2219, 0.1985, 0.7233], ["N", 0.3301, 0.4895, 0.9567], ["O", 0.5521, 0.7421, 0.7965], ["O", 0.5981, 0.7401, 0.8782], ["Si", 0.0897, 0.2165, 0.9268], ["O", 0.8977, 0.4491, 0.8906], ["Si", 0.1429, 0.2683, 0.5244], ["O", 0.6511, 0.6859, 0.7127], ["N", 0.8715, 0.6884, 0.6743], ["O", 0.3302, 0.2796, 0.4458], ["Si", 0.4049, 0.7743, 0.7909], ["Si", 0.4126, 0.8874, 0.574], ["Si", 0.3414, 0.6047, 0.7269], ["O", 0.7086, 0.7875, 0.4744], ["O", 0.2255, 0.292, 0.6834], ["O", 0.7857, 0.2522, 0.9259], ["O", 0.6119, 0.294, 0.8514], ["O", 0.3642, 0.9179, 0.8001], ["O", 0.0503, 0.3767, 0.544], ["O", 0.2581, 0.2541, 0.7691], ["Si", 0.8461, 0.1183, 0.913], ["Si", 0.7551, 0.7785, 0.6964], ["O", 0.8639, 0.1845, 0.6193], ["Si", 0.8324, 0.8499, 0.9339], ["O", 0.5206, 0.3467, 0.9674], ["O", 0.7376, 0.0871, 0.879], ["O", 0.8797, 0.0544, 0.8151], ["O", 0.1275, 0.6316, 0.9807], ["Si", 0.2905, 0.4184, 0.9102], ["N", 0.8261, 0.0027, 0.9513], ["O", 0.3515, 0.7741, 0.5428], ["O", 0.2657, 0.3482, 0.518], ["O", 0.2305, 0.5115, 0.7448], ["O", 0.7485, 0.2114, 0.4728], ["O", 0.3834, 0.9101, 0.8802], ["O", 0.5828, 0.9584, 0.9171], ["N", 0.9984, 0.6297, 0.756], ["O", 0.7867, 0.4626, 0.965], ["O", 0.6473, 0.1757, 0.5568], ["O", 0.9605, 0.7889, 0.9503], ["Si", 0.3879, 0.3347, 0.4881], ["O", 0.0632, 0.5035, 0.4671], ["O", 0.5787, 0.5283, 0.8381], ["O", 0.4716, 0.5286, 0.7229], ["O", 0.488, 0.2047, 0.7667], ["O", 0.7017, 0.8786, 0.663], ["O", 0.9884, 0.9977, 0.4701], ["O", 0.146, 0.6919, 0.6192], ["O", 0.4657, 0.2279, 0.5111], ["La", 0.6972, 0.1447, 0.7998], ["Si", 0.2028, 0.7456, 0.5255], ["Si", 0.8631, 0.6327, 0.6267], ["N", 0.5801, 0.5899, 0.993], ["N", 0.3269, 0.7411, 0.7494], ["Si", 0.4923, 0.4932, 0.9607], ["La", 0.7095, 0.2021, 0.676], ["Si", 0.9853, 0.2317, 0.7538], ["O", 0.0427, 0.2319, 0.4867], ["Si", 0.0829, 0.5176, 0.7337], ["O", 0.1871, 0.4504, 0.6108], ["N", 0.7414, 0.7, 0.6031], ["O", 0.0878, 0.5469, 0.6824], ["N", 0.5406, 0.8077, 0.5955], ["Si", 0.867, 0.3797, 0.9333], ["N", 0.3843, 0.142, 0.8405], ["Si", 0.2376, 0.6346, 0.8497], ["O", 0.558, 0.5513, 0.9188], ["N", 0.4645, 0.4655, 0.4751], ["Si", 0.9614, 0.7253, 0.7179]]}, "structure_after_r2scan": {"lattice_angstrom": [[10.88, 0.0, 0.0], [0.0, 10.88, 0.0], [0.0, 0.0, 32.149]], "sites_fractional": [["Si", 0.0332, 0.0251, 0.4209], ["Si", 0.2423, 0.2204, 0.41], ["Si", 0.9845, 0.472, 0.4228], ["Si", 0.2724, 0.7708, 0.4273], ["Si", 0.484, 0.9718, 0.4196], ["Si", 0.7776, 0.2653, 0.4237], ["Si", 0.5113, 0.5006, 0.4232], ["Si", 0.7131, 0.7302, 0.4266], ["Si", 0.121, 0.3695, 0.3782], ["Si", 0.3816, 0.1081, 0.3743], ["Si", 0.1259, 0.8669, 0.3834], ["Si", 0.3701, 0.6185, 0.3838], ["Si", 0.6262, 0.3643, 0.3825], ["Si", 0.8794, 0.1227, 0.3811], ["Si", 0.6233, 0.8655, 0.3784], ["Si", 0.8736, 0.6263, 0.3871], ["Si", 0.9968, 0.2473, 0.3365], ["Si", 0.2445, 0.9909, 0.3367], ["Si", 0.9963, 0.7459, 0.3407], ["Si", 0.2472, 0.4992, 0.3387], ["Si", 0.502, 0.2475, 0.3376], ["Si", 0.7498, 0.998, 0.3391], ["Si", 0.4935, 0.7432, 0.338], ["Si", 0.7493, 0.5002, 0.3408], ["Si", 0.125, 0.125, 0.2961], ["Si", 0.375, 0.375, 0.2961], ["Si", 0.125, 0.625, 0.2961], ["Si", 0.375, 0.875, 0.2961], ["Si", 0.625, 0.125, 0.2961], ["Si", 0.875, 0.375, 0.2961], ["Si", 0.625, 0.625, 0.2961], ["Si", 0.875, 0.875, 0.2961], ["Si", 0.0, 0.0, 0.2538], ["Si", 0.25, 0.25, 0.2538], ["Si", 0.0, 0.5, 0.2538], ["Si", 0.25, 0.75, 0.2538], ["Si", 0.5, 0.0, 0.2538], ["Si", 0.75, 0.25, 0.2538], ["Si", 0.5, 0.5, 0.2538], ["Si", 0.75, 0.75, 0.2538], ["Si", 0.125, 0.375, 0.2115], ["Si", 0.375, 0.125, 0.2115], ["Si", 0.125, 0.875, 0.2115], ["Si", 0.375, 0.625, 0.2115], ["Si", 0.625, 0.375, 0.2115], ["Si", 0.875, 0.125, 0.2115], ["Si", 0.625, 0.875, 0.2115], ["Si", 0.875, 0.625, 0.2115], ["Si", 0.0, 0.25, 0.1692], ["Si", 0.25, 0.0, 0.1692], ["Si", 0.0, 0.75, 0.1692], ["Si", 0.25, 0.5, 0.1692], ["Si", 0.5, 0.25, 0.1692], ["Si", 0.75, 0.0, 0.1692], ["Si", 0.5, 0.75, 0.1692], ["Si", 0.75, 0.5, 0.1692], ["Si", 0.125, 0.125, 0.1269], ["Si", 0.375, 0.375, 0.1269], ["Si", 0.125, 0.625, 0.1269], ["Si", 0.375, 0.875, 0.1269], ["Si", 0.625, 0.125, 0.1269], ["Si", 0.875, 0.375, 0.1269], ["Si", 0.625, 0.625, 0.1269], ["Si", 0.875, 0.875, 0.1269], ["Si", 0.0034, 0.9969, 0.0818], ["Si", 0.2501, 0.2555, 0.0855], ["Si", 0.9962, 0.5025, 0.0832], ["Si", 0.2387, 0.762, 0.0845], ["Si", 0.4984, 0.001, 0.082], ["Si", 0.7605, 0.2433, 0.0878], ["Si", 0.4938, 0.5037, 0.0866], ["Si", 0.7493, 0.7552, 0.0838], ["Si", 0.1307, 0.3822, 0.0419], ["Si", 0.3734, 0.1385, 0.0417], ["Si", 0.1328, 0.8861, 0.0336], ["Si", 0.362, 0.633, 0.0464], ["Si", 0.6367, 0.3777, 0.0531], ["Si", 0.8801, 0.1279, 0.0412], ["Si", 0.6297, 0.8778, 0.038], ["Si", 0.8743, 0.6344, 0.0401], ["Si", 0.0305, 0.2358, 0.0013], ["Si", 0.2508, 0.0406, 0.991], ["Si", 0.0208, 0.7323, 0.9947], ["Si", 0.2317, 0.5313, 0.9993], ["Si", 0.5415, 0.2406, 0.01], ["Si", 0.7351, 0.0342, 0.997], ["Si", 0.5045, 0.7282, 0.0042], ["Si", 0.7223, 0.5157, 0.0072], ["La", 0.5368, 0.1749, 0.9137], ["O", 0.4331, 0.2353, 0.5933], ["O", 0.6145, 0.613, 0.4344], ["O", 0.2847, 0.9608, 0.5937], ["O", 0.8435, 0.8236, 0.7303], ["N", 0.7058, 0.4292, 0.6999], ["O", 0.2202, 0.5083, 0.8811], ["O", 0.5825, 0.0559, 0.7141], ["La", 0.1592, 0.9277, 0.7607], ["O", 0.3952, 0.37, 0.8123], ["O", 0.781, 0.431, 0.7846], ["Si", 0.6657, 0.9391, 0.8745], ["O", 0.127, 0.88, 0.5387], ["Si", 0.5227, 0.6558, 0.8397], ["N", 0.9911, 0.3073, 0.9543], ["N", 0.9864, 0.1339, 0.889], ["O", 0.1014, 0.6571, 0.8321], ["La", 0.9338, 0.4939, 0.8248], ["Si", 0.5958, 0.5431, 0.6929], ["La", 0.5118, 0.675, 0.4998], ["Si", 0.0946, 0.5693, 0.5918], ["O", 0.7922, 0.8565, 0.884], ["O", 0.8728, 0.525, 0.5153], ["N", 0.1165, 0.6218, 0.5408], ["Si", 0.8048, 0.3844, 0.7376], ["Si", 0.1467, 0.9964, 0.5733], ["N", 0.0295, 0.0125, 0.6056], ["O", 0.7652, 0.9658, 0.5908], ["O", 0.5522, 0.0308, 0.4587], ["O", 0.7201, 0.7373, 0.9466], ["O", 0.291, 0.6321, 0.6758], ["Si", 0.011, 0.1026, 0.5071], ["Si", 0.4985, 0.1732, 0.5543], ["La", 0.0256, 0.3339, 0.647], ["Si", 0.0191, 0.5211, 0.5136], ["Si", 0.5893, 0.6875, 0.9272], ["O", 0.2018, 0.286, 0.9081], ["O", 0.1069, 0.0202, 0.8186], ["N", 0.07, 0.1263, 0.7286], ["Si", 0.577, 0.6474, 0.6023], ["N", 0.3638, 0.6719, 0.8358], ["O", 0.4771, 0.0167, 0.5502], ["N", 0.8873, 0.1088, 0.5384], ["Si", 0.4615, 0.1386, 0.718], ["Si", 0.6842, 0.8556, 0.6119], ["N", 0.8166, 0.2223, 0.7366], ["La", 0.8045, 0.3251, 0.529], ["Si", 0.5015, 0.3863, 0.8468], ["La", 0.3795, 0.3876, 0.6381], ["O", 0.4804, 0.2461, 0.6835], ["O", 0.9917, 0.2393, 0.8045], ["O", 0.1531, 0.1125, 0.4288], ["N", 0.1459, 0.1237, 0.5374], ["La", 0.7036, 0.0119, 0.5038], ["O", 0.4198, 0.372, 0.8909], ["Si", 0.4202, 0.9854, 0.8395], ["Si", 0.8943, 0.067, 0.5904], ["O", 0.8708, 0.3803, 0.4365], ["Si", 0.4301, 0.9017, 0.9282], ["N", 0.9455, 0.5305, 0.6051], ["N", 0.6219, 0.1328, 0.9848], ["O", 0.5398, 0.5818, 0.5593], ["N", 0.5763, 0.9683, 0.8338], ["N", 0.4679, 0.7618, 0.9515], ["N", 0.9807, 0.3801, 0.7327], ["O", 0.2251, 0.7348, 0.4754], ["Si", 0.1501, 0.6706, 0.6676], ["Si", 0.3638, 0.2275, 0.799], ["O", 0.3181, 0.0844, 0.7152], ["N", 0.3559, 0.0068, 0.9549], ["O", 0.0826, 0.776, 0.6971], ["O", 0.3887, 0.8635, 0.4389], ["N", 0.1293, 0.1347, 0.9726], ["Si", 0.9924, 0.104, 0.8328], ["N", 0.5501, 0.5512, 0.6419], ["Si", 0.2081, 0.1933, 0.7214], ["N", 0.3251, 0.4796, 0.9577], ["O", 0.5424, 0.7303, 0.7963], ["O", 0.5894, 0.7281, 0.8776], ["Si", 0.0844, 0.2073, 0.9264], ["O", 0.8878, 0.4401, 0.8903], ["Si", 0.1372, 0.2779, 0.5219], ["O", 0.6381, 0.6825, 0.7095], ["N", 0.8608, 0.6848, 0.6728], ["O", 0.3265, 0.2825, 0.4452], ["Si", 0.3954, 0.7632, 0.7902], ["Si", 0.408, 0.8988, 0.5735], ["Si", 0.3304, 0.5968, 0.7246], ["O", 0.7023, 0.7926, 0.4732], ["O", 0.2113, 0.2875, 0.6818], ["O", 0.78, 0.2429, 0.9264], ["O", 0.603, 0.2815, 0.8505], ["O", 0.3568, 0.9066, 0.7999], ["O", 0.0441, 0.3865, 0.5413], ["O", 0.2477, 0.2471, 0.7673], ["Si", 0.8412, 0.1096, 0.9129], ["Si", 0.7443, 0.7749, 0.6946], ["O", 0.8559, 0.1901, 0.6194], ["Si", 0.8255, 0.8405, 0.934], ["O", 0.5155, 0.3377, 0.9681], ["O", 0.7312, 0.0791, 0.8794], ["O", 0.8677, 0.0452, 0.8152], ["O", 0.1242, 0.6263, 0.9812], ["Si", 0.2862, 0.4081, 0.9112], ["N", 0.8196, 0.9936, 0.9511], ["O", 0.344, 0.7856, 0.5431], ["O", 0.2595, 0.3591, 0.516], ["O", 0.219, 0.5036, 0.7421], ["O", 0.7447, 0.2109, 0.4696], ["O", 0.377, 0.9014, 0.8803], ["O", 0.5765, 0.9494, 0.9172], ["N", 0.9861, 0.6213, 0.7545], ["O", 0.7829, 0.4545, 0.9653], ["O", 0.6467, 0.1848, 0.5541], ["O", 0.9535, 0.7794, 0.9507], ["Si", 0.383, 0.3426, 0.4866], ["O", 0.0621, 0.5112, 0.465], ["O", 0.5675, 0.5166, 0.8387], ["O", 0.4603, 0.521, 0.7185], ["O", 0.4763, 0.1943, 0.7654], ["O", 0.6977, 0.8803, 0.6623], ["O", 0.9835, 0.0027, 0.4696], ["O", 0.1322, 0.6941, 0.6188], ["O", 0.459, 0.2372, 0.5106], ["La", 0.6869, 0.1352, 0.7988], ["Si", 0.1969, 0.7556, 0.5252], ["Si", 0.8514, 0.6326, 0.6246], ["N", 0.5761, 0.5814, 0.9942], ["N", 0.3181, 0.7311, 0.7487], ["Si", 0.4871, 0.4845, 0.9619], ["La", 0.6955, 0.1933, 0.6733], ["Si", 0.9712, 0.2256, 0.7517], ["O", 0.0349, 0.2395, 0.485], ["Si", 0.0707, 0.5102, 0.7319], ["O", 0.1782, 0.4539, 0.6088], ["N", 0.7306, 0.7044, 0.6021], ["O", 0.0751, 0.5433, 0.6809], ["N", 0.5325, 0.8187, 0.5961], ["Si", 0.8613, 0.3707, 0.9332], ["N", 0.3728, 0.1309, 0.8389], ["Si", 0.2285, 0.6195, 0.8492], ["O", 0.553, 0.5417, 0.9201], ["N", 0.4608, 0.4713, 0.4729], ["Si", 0.9485, 0.7182, 0.7171]]}, "definitions": "The barrier for holes is the channel's valence edge less the insulator's, and that for electrons is the insulator's conduction edge less the channel's. By our own rule, the glass's valence edge passes over one filled level for every 20 anions, which in oxides usually puts it 0.2 to 0.7 eV under the highest, and with nitrogen can put it further. Its conduction edge passes over up to as many empty levels that are spread over fewer than ten atoms.", "run_times": ["r²SCAN and HSE06 on the channel's crystal in our DFT code (8 atoms): 26 s on 16 vCPUs (Intel Xeon).", "melt, quench and vibrations of the glass with PET-MAD, 6 runs (114 atoms): 2,198 to 2,307 s each on 4 vCPUs (AMD EPYC).", "r²SCAN relaxation of the glass in our DFT code, 6 runs (114 atoms): 199 to 964 s each on 16 vCPUs (AMD EPYC, Intel Xeon).", "levels of the glass in our DFT code, once with HSE06 and twice with dielectric-dependent PBE0, 6 runs (114 atoms): 216 to 518 s each on 16 vCPUs (AMD EPYC, Intel Xeon).", "melt and quench of the insulator on the channel with PET-MAD, 10 runs (232 atoms): 568 to 1,410 s each on 16 vCPUs (AMD EPYC, Intel Xeon).", "r²SCAN relaxation of the stack in our DFT code, 10 runs (232 atoms): 103 to 299 s each on 16 vCPUs (AMD EPYC, Intel Xeon)."]}